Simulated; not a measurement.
{"formula": "V2O3", "space_group": "Iba2", "property": "vacancy", "of": {"defect": "O vacancy", "site": ["O", "8c", 0.0944, 0.1076, 0.154], "charge": 0}, "method": {"name": "r²SCAN+U (U = 1 eV on V) supercell, relaxed in a fixed cell", "program": "dft", "known_error": ""}, "notes": ["It is in an antiferromagnetic supercell of 120 atoms that repeats every 9.4 Å.", "With a U, the energy of elemental O has a shift that is fitted to measured formation enthalpies.", "In the compound the chemical potential of O is at most its element's, and wherever it is lower, the vacancy costs less by as much.", "Only the neutral defect was calculated, though in a crystal with a gap a charged one may cost less.", "An element's sites are numbered in the order in which the structure lists them.", "The remaining notes are on the crystal's structure and ground state.", "The crystal's structure is within 0.1 Å of space group Ibca.", "In our tests on oxides, the gap in r²SCAN with a U missed measured ones by 0.5 eV on average, and was about as often too wide as too narrow.", "r²SCAN+U can choose the wrong magnetic order, or give one to a crystal that really has none.", "With a U, an order of the d orbitals can distort a crystal far more than it really does."], "caution": "The crystal's structure or ground state is in some doubt; see the notes after the results.", "structure": {"cell": {"a": 9.404, "b": 9.488, "c": 9.328}, "sites": [["V", "4a", 0, 0, 0], ["V", "4b", 0, 0.5, 0.0611], ["V", "8c", 0.0017, 0.2492, 0.2802], ["V", "8c", 0.2168, 0.2499, 0.0297], ["V", "8c", 0.2489, 0.4688, 0.7807], ["O", "8c", 0.0931, 0.3915, 0.9057], ["O", "8c", 0.0944, 0.1076, 0.154], ["O", "8c", 0.1318, 0.3501, 0.6345], ["O", "8c", 0.1328, 0.1482, 0.4271], ["O", "8c", 0.1401, 0.1211, 0.8761], ["O", "8c", 0.1408, 0.3791, 0.1835]], "relaxed_in": "r²SCAN+U (U = 1 eV on V)", "starting_structure": "a calculated one from the Materials Project"}, "values": {"formation_energy_with_its_atom_put_in_its_element_eV": 5.67, "element_as": "O₂'s fitted energy", "change_of_net_moment_muB": 0.0}, "ground_state": {"method": "r²SCAN+U", "program": "dft", "energy_above_hull_meV_per_atom": 0, "magnetic_order": "antiferromagnetic", "kind_of_order_is_decided_in_this_method": false}, "notes_on_the_results": {"notes": ["Of the sites that DFT relaxed, the cheapest is O2.", "Relaxing moves the nearest atoms: 4 V by 0.01 Å inwards on average.", "The crystal's gap in r²SCAN+U is 0.92 eV, and the vacancy leaves 1.0 electrons in it, about 0.3 eV above the valence band. Further filled levels lie up to about 0.1 eV above the valence band.", "Taken as a simple anion's, the vacancy frees two electrons. A U can hold them on single atoms, so relaxations were started with them on chosen atoms, and with none chosen. In the lowest, they go partly to 1 V at 2.0 Å from the empty site. The moment within that atom's sphere is 1.8 μB, against 1.5 in the crystal. Every start ended in that state. Other placements may be lower.", "A learned potential (PET-OMat) gave DFT its first guesses, and found no other low minimum by pushing the atoms around this vacancy. Also relaxed: O4, 0.02 eV higher (its largest move is O's 0.07 Å); O3, 0.03 eV higher (its largest move is O's 0.08 Å); O1, 0.09 eV higher (its largest move is O's 0.11 Å); O5, 0.10 eV higher; O6, 0.12 eV higher.", "The remaining notes are on the crystal's structure and ground state.", "The crystal's relaxation began in space group Ia-3 with 40 atoms in the primitive cell, and didn't keep that symmetry.", "The magnetic order is undecided, since the lowest states are too close to rank with confidence."]}, "run_times": {"this_property": ["The learned potential PET-OMat, relaxations of a supercell with a vacancy (119 atoms, 6 defect positions): 97 s on 16 vCPUs (AMD EPYC).", "r²SCAN+U relaxation in a fixed cell, 21 runs (9 k-points, spin-polarised): from 4.7 min (120 atoms, 5 steps) to 16 min (119 atoms, 7 steps) on 16 vCPUs (AMD EPYC), summing to 2.8 h.", "r²SCAN+U single point, 8 runs (spin-polarised): from 27 s (40 atoms, 3×3×3 k-mesh) to 8.2 min (119 atoms, 32 k-points) on 16 vCPUs (AMD EPYC), summing to 46 min.", "Together these used 57 vCPU-hours.", "Its runs, timed or not, include those on the perfect crystal, but not any shared ones behind its element's energy."]}}